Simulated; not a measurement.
{"formula": "ScZrIn3", "space_group": "P2_1/c", "property": "Bader charges", "method": {"name": "r²SCAN, with Bader's analysis of the density", "program": "our DFT code", "known_error": "In our tests on over 100 crystals, our DFT code's and VASP's mean charges of an element differed by 0.01 e in the median, and by about 0.3 e at most, in perchlorates, where our DFT code's match a calculation with all the electrons."}, "notes": ["Sites are numbered by element in the order of the structure's list, and are given only where an element's atoms differ by 0.05 e or more.", "A Bader charge is not an oxidation state: in a salt it's usually smaller, and in an alloy it also counts how the atoms share the space.", "Our own script averages the atoms' charges, and gives any maximum of the density on a bond between two like atoms of a non-metal or metalloid to those atoms.", "Electrons between the atoms, as in an electride, count as an atom's unless the density has a maximum there."], "values": {"mean_charges_e": {"Sc": 1.36, "Zr": 0.93, "In": -0.76}, "charges_of_unlike_sites_e": {"In1": -0.91, "In2": -0.77, "In3": -0.62}, "mean_basin_volumes_Å3": {"Sc": 13.5, "Zr": 19.0, "In": 26.9}}, "structure": {"cell": {"a": 7.714, "b": 6.186, "c": 10.844, "beta": 118.91}, "sites": [["Sc", "4e", 0.1123, 0.1189, 0.1614], ["Zr", "4e", 0.3114, 0.6238, 0.9829], ["In", "4e", 0.091, 0.6232, 0.1593], ["In", "4e", 0.2991, 0.1187, 0.9536], ["In", "4e", 0.4885, 0.6449, 0.7624]], "relaxed_in": "r²SCAN", "starting_structure": "a calculated one from the Alexandria database"}, "ground_state": {"method": "r²SCAN", "program": "our DFT code", "energy_above_hull_meV_per_atom": 57, "magnetic_order": "none"}, "run_times": {"this_property": ["Our DFT code, r²SCAN single point with Bader charges (20 atoms, 200 k-points): 35 s on 16 vCPUs (Intel Xeon)."]}}